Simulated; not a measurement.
{"formula": "K2Co2PdO6", "space_group": "C2/m", "property": "magnetic ground state among collinear orders", "method": {"name": "r²SCAN+U (U = 2.3 eV on Co)", "program": "dft", "known_error": "On oxides and halides with a U in our tests, it told rightly whether a magnet has a net moment or is an antiferromagnet in 158 of 184, missed measured ordered moments by 0.3 μB on average, and gave an order to 10 of 11 that really have none. Its competing phases and elements may have used any of our builds. Put on one zero, their energies agreed within 0.13 meV per atom in nine of ten, but about one magnetic run in fifty ended in another state."}, "notes": ["In a compound of low-spin Fe, Co or Ni without moments, the gap in r²SCAN+U can be too wide as well as too narrow."], "values": {"magnetic_order": "none", "kind_of_order_is_decided_in_this_method": true, "net_moment_μB_per_formula_unit": 0.0}, "structure": {"cell": {"a": 5.079, "b": 8.812, "c": 6.277, "beta": 105.48}, "sites": [["K", "4g", 0, 0.1662, 0], ["Co", "4h", 0, 0.3338, 0.5], ["Pd", "2c", 0, 0, 0.5], ["O", "4i", 0.2908, 0, 0.3363], ["O", "8j", 0.2256, 0.1719, 0.6625]], "relaxed_in": "r²SCAN+U (U = 2.3 eV on Co)", "starting_structure": "a guess, made by putting other elements into another crystal's structure, and relaxing or resizing it with learned potentials"}, "ground_state": {"method": "r²SCAN+U", "program": "dft", "energy_above_hull_meV_per_atom": 0}, "notes_on_the_results": {"notes": ["This is the lowest state found from six collinear starts. With the two compared states relaxed and with the full k-points, this state lies 499 meV per Co below parallel spins.", "A run that starts from free atoms' orbitals, with high parallel spins, ends instead in another insulating state with moments of 3.0 μB. That lies 168 meV per atom above the lowest state that a search of the orbitals finds, with both on a starting guess that a learned potential had relaxed and DFT hadn't."]}}